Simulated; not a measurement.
{"formula": "AgScP2S6", "space_group": "P-31c", "property": "point defect", "of": {"defect": "P vacancy"}, "method": {"name": "HSE06 supercell at one k-point, with the atoms held where r²SCAN+rVV10 left them after a search in PBEsol, and corrected for its size", "program": "VASP 6.6.1, with our DFT code for the band gap and the permittivities, and pydefect 0.10.1 for the correction", "known_error": "This sort of defect wasn't checked systematically, but donors' levels deeper than 0.1 eV were 0.3 eV from measured ones on average, and anion vacancies' 0.5 eV."}, "notes": ["Charges from +3 to −1 were calculated, in a supercell of 60 atoms whose images lie 10.7 Å apart. There, at one mean-value k-point, away from Γ, VASP relaxed 14 defect structures with PBEsol, and then, with r²SCAN+rVV10, the best at each charge that the defect held. A relaxation stops, often at its first step in the second functional, once it is predicted to gain under 4 meV more in the first or 8 meV in the second, and that gain is counted. One that runs out of steps may have up to 50 meV left. The size correction (after Kumagai and Oba) uses a static permittivity of 5.4 to 12.4 by axis.", "The remaining notes are on the crystal's structure and ground state.", "r²SCAN+rVV10 puts Cu's and Ag's filled d levels too high, so such a compound's gap is typically 0.6 to 1.1 eV too narrow, and can close."], "caution": "Some of these results are doubtful; see the notes after them.", "values": {"host_band_gap_eV": 2.96, "stable_charges": null, "transition_levels": [{"charges": "+1/-1", "above_valence_band_eV": 1.56, "below_conduction_band_eV": 1.4}]}, "structure": {"cell": {"a": 6.163, "c": 12.914}, "sites": [["Ag", "2c", "1/3", "2/3", 0.25], ["Sc", "2a", 0, 0, 0.25], ["P", "4f", "1/3", "2/3", 0.6644], ["S", "12i", 0.0303, 0.3383, 0.6209]], "relaxed_in": "r²SCAN+rVV10", "starting_structure": "a measured one from the Crystallography Open Database"}, "ground_state": {"method": "r²SCAN+rVV10", "program": "our DFT code", "energy_above_hull_meV_per_atom": 0, "magnetic_order": "none"}, "notes_on_the_results": {"notes": ["VASP then ran HSE06 on three of the defect's structures and on the perfect cell, with the atoms held. Those are the states that were stable in r²SCAN or might become so, and the hybrid hasn't tested any other charge. The valence-band top is the perfect cell's highest level, moved by r²SCAN's step from its k-point to the true top, and the gap of 3.0 eV is HSE06's by our DFT code.", "The study in r²SCAN has these doubts. A separate search, for the crystal's doping limits, found this defect lower, with a formation energy at the valence-band top of 9.09 eV at a charge of −3, 13.02 eV at −5 and 16.91 eV at −6. So which charges are stable isn't settled, nor is any level or energy that this undercuts. The hybrid ran only on its structures, so a level beside a charge of −3, −5 and −6 isn't settled here either.", "As the Fermi level rises through the gap, the defect's charge seems to go from +1 to −1. (+1/−1) lies 1.56 eV above the valence-band top and 1.40 eV below the conduction-band bottom. It takes more than one electron at once, but there the charge 0 lies 0.09 eV higher, so near that a negative U isn't shown.", "Counting from the valence-band top, the study from r²SCAN+rVV10's energies, in the same gap, has (+1/0) at 1.49 eV; (0/−1) at 1.49 eV.", "At a charge of +1, one S atom nearby moves 1.9 Å, into the empty site, and then has 2 S at 2.02 to 2.05 Å and 1 P at 2.26 Å. At a charge of −1, one S atom nearby moves 1.0 Å, and then has 1 S at 2.09 Å and 1 Sc at 2.48 Å, while 2 other S atoms move 0.5 to 1.0 Å.", "At a charge of +1 it has in effect become S on P's site beside a vacancy of S. No barrier to that change was calculated, so a plain vacancy may persist, with other levels. Only the nearest neighbours are listed, so longer bonds may be left out.", "HSE06 often makes so wide a gap too narrow, by a few tenths of an eV or, in the widest, by over 2 eV, so levels may lie further from one edge or both than is given, and one just inside the true gap may be missed."]}, "run_times": {"this_property": ["Our DFT code, r²SCAN single point, 2 runs (20 atoms): 9 s (32 k-points) and 14 s (108 k-points) on 4 vCPUs (AMD EPYC).", "Our DFT code, r²SCAN single point with band energies, 3 runs (20 atoms, 32 k-points): from 7 s (bands at 31 k-points) to 9 s (bands at 26 k-points) on 16 vCPUs (AMD EPYC), summing to 24 s.", "Our DFT code, r²SCAN single point with band energies (20 atoms, 75 k-points, bands at 4 k-points): 10 s on 4 vCPUs (AMD EPYC).", "Our DFT code, HSE06 single point with band energies (20 atoms, 32 k-points, bands at 4 k-points): 1.7 min on 16 vCPUs (AMD EPYC).", "Our DFT code, r²SCAN DFPT Γ-point phonons, permittivity and Born charges with their ground state (20 atoms, 48 k-points, further k-points of its own for the field's response): 64 s on 16 vCPUs (AMD EPYC).", "pydefect, finite-size charge corrections, 15 runs: 2 to 4 s each on 4 vCPUs, summing to 40 s.", "Its runs, timed or not, include those on the perfect crystal, and the semilocal search for the defect's structures."]}}